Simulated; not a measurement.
{"material": "amorphous Si₂Ta₂O₉ on SiGe₃", "family": "amorphous insulators on silicon, germanium and other cubic channels", "design": {"channel": "SiGe3", "host": "Ta", "guest": "Si", "share": 0.5, "nitrogen": 0}, "what": "one periodic stack of amorphous Si₂Ta₂O₉ and SiGe₃(001), with two interfaces", "formula": "Ta20Ge64O106Si44", "method": "A stack is periodic, with two abrupt interfaces on SiGe₃(001), and has no native oxide, interlayer, hydrogen or fixed charge. The insulator has just enough extra anions to take the electrons of the faces' cut bonds. The channel is an unstrained, ordered cell of eight atoms, and not a random alloy. The insulator was melted and quenched between the faces by the learned potential PET-MAD, with every mass set to 25 u, under restraints that keep the channel whole, its back bonds free of anions, the anions apart and the film unpolarised. Then r²SCAN relaxed it for up to about eight steps at one k-point, with the channel's inner planes held, and lined up the two sides by the potentials at their atoms. The insulator's edges are medians over 6 cells of the glass alone, which PET-MAD quenched and r²SCAN relaxed. They are from PBE0 with 1/ε∞ of exact exchange, in one snapshot of PET-MAD's zero-point and 300 K vibrations. The channel's edges are HSE06's at r²SCAN's lattice, with the valence edge raised as spin–orbit coupling raises r²SCAN's. The code is our DFT code, but for the channel's lattice and spin–orbit shift and the glass's ε∞, which are VASP's.", "check_against_measurements": {"summary": "This method failed its check, against internal photoemission from one group on 12 channels and photoemission from seven groups on silicon. Between channels, a change in the insulator's conduction edge over the channel's valence edge was 0.68 eV off (root mean square), where 0.5 was allowed and predicting no change gives 0.70. A change of insulator was 0.69 eV off for electrons, against 0.64, and 0.87 for holes, against 0.92. Without silica, both were about twice as far off as predicting no change. Against internal photoemission, the conduction edges of insulators other than silica lay 0.5 eV too low on silicon, on average, and 0.5 eV too high on germanium. Barriers for holes were 0.7 eV too high on average, and Al₂O₃'s and HfO₂'s on silicon 0.9 to 2.3 eV too high. Nine of the alloy channels weren't compared, SiGe among them. The channel's gap, which the barrier for electrons subtracts, is unchecked, as are the density, the permittivity and the bonds.", "properties": {}}, "caveats": ["The potential feels no long-range field, and it sets where the ions near the interface end up, and so the interface's dipole. Melting eight pairs again in r²SCAN moved their mean barriers by up to 0.7 eV, and the standard errors leave that out.", "A stack has a gap if r²SCAN gives it over 0.3 eV at its one k-point. The others are averaged in, and the mean is unsound if they are the majority.", "By our own rule, a cell is partly crystallised if its cations' strongest Bragg peak is over half a perfect crystal's. Glassy ones have 0.15 to 0.4 of it, and some lie between.", "The hybrid's gaps of these glasses can miss those of real films by about 2 eV either way. Silica's is 9.9 eV against a measured 8.9 (Afanas'ev and Stesmans, 2000)."], "this_stack": {"electron_barrier_ev": 2.424, "hole_barrier_ev": 3.516, "r2scan_gap_at_one_k_point_ev": 0.548}, "mean_of_all_stacks": {"electron_barrier_ev": 1.589, "hole_barrier_ev": 4.35, "percent_with_a_gap": 100.0}, "partly_crystallised": false, "strongest_bragg_peak_of_the_cations": 0.291, "mean_atom_of_the_channel_faces": {"bonds_to_insulator_anions": 1.938, "bonds_to_insulator_cations": 0.0, "bonds_along_the_face": 0.0, "share_with_under_four_bonds": 0.062}, "largest_force_left_ev_angstrom": 0.081, "quench_ps": 13.8, "structure_from_learned_potential": {"lattice_angstrom": [[11.229, 0.0, 0.0], [0.0, 11.229, 0.0], [0.0, 0.0, 32.112]], "sites_fractional": [["Ge", 0.0177, 0.0178, 0.4427], ["Ge", 0.2257, 0.2348, 0.436], ["Ge", 0.9723, 0.4598, 0.4369], ["Ge", 0.2653, 0.7729, 0.4313], ["Ge", 0.485, 0.9828, 0.4373], ["Ge", 0.7545, 0.2634, 0.4246], ["Ge", 0.5232, 0.5147, 0.4333], ["Ge", 0.7272, 0.7324, 0.4361], ["Ge", 0.3705, 0.1231, 0.3942], ["Ge", 0.3709, 0.6194, 0.3923], ["Ge", 0.8772, 0.114, 0.3928], ["Ge", 0.8742, 0.6203, 0.3958], ["Si", 0.1197, 0.3704, 0.3913], ["Si", 0.1226, 0.8863, 0.3931], ["Si", 0.6268, 0.3857, 0.3856], ["Si", 0.6248, 0.8754, 0.3926], ["Si", 0.2482, 0.0002, 0.3496], ["Si", 0.245, 0.4957, 0.3505], ["Si", 0.7482, 0.9961, 0.3504], ["Si", 0.7547, 0.5057, 0.3478], ["Ge", 0.998, 0.2456, 0.3491], ["Ge", 0.0008, 0.7512, 0.3525], ["Ge", 0.498, 0.2504, 0.3503], ["Ge", 0.4989, 0.7493, 0.3501], ["Ge", 0.1264, 0.1236, 0.306], ["Ge", 0.3736, 0.3764, 0.306], ["Ge", 0.1264, 0.6236, 0.306], ["Ge", 0.3736, 0.8764, 0.306], ["Ge", 0.6264, 0.1236, 0.306], ["Ge", 0.8736, 0.3764, 0.306], ["Ge", 0.6264, 0.6236, 0.306], ["Ge", 0.8736, 0.8764, 0.306], ["Ge", 0.0014, 0.9986, 0.2613], ["Ge", 0.2486, 0.2514, 0.2613], ["Ge", 0.0014, 0.4986, 0.2613], ["Ge", 0.2486, 0.7514, 0.2613], ["Ge", 0.5014, 0.9986, 0.2613], ["Ge", 0.7486, 0.2514, 0.2613], ["Ge", 0.5014, 0.4986, 0.2613], ["Ge", 0.7486, 0.7514, 0.2613], ["Ge", 0.3736, 0.1236, 0.2176], ["Ge", 0.3736, 0.6236, 0.2176], ["Ge", 0.8736, 0.1236, 0.2176], ["Ge", 0.8736, 0.6236, 0.2176], ["Si", 0.1264, 0.3764, 0.2176], ["Si", 0.1264, 0.8764, 0.2176], ["Si", 0.6264, 0.3764, 0.2176], ["Si", 0.6264, 0.8764, 0.2176], ["Si", 0.2486, 0.9986, 0.1748], ["Si", 0.2486, 0.4986, 0.1748], ["Si", 0.7486, 0.9986, 0.1748], ["Si", 0.7486, 0.4986, 0.1748], ["Ge", 0.0014, 0.2514, 0.1748], ["Ge", 0.0014, 0.7514, 0.1748], ["Ge", 0.5014, 0.2514, 0.1748], ["Ge", 0.5014, 0.7514, 0.1748], ["Ge", 0.1264, 0.1236, 0.1311], ["Ge", 0.3736, 0.3764, 0.1311], ["Ge", 0.1264, 0.6236, 0.1311], ["Ge", 0.3736, 0.8764, 0.1311], ["Ge", 0.6264, 0.1236, 0.1311], ["Ge", 0.8736, 0.3764, 0.1311], ["Ge", 0.6264, 0.6236, 0.1311], ["Ge", 0.8736, 0.8764, 0.1311], ["Ge", 0.9963, 0.0031, 0.0857], ["Ge", 0.2454, 0.2586, 0.0843], ["Ge", 0.0035, 0.4993, 0.0859], ["Ge", 0.2547, 0.7492, 0.0866], ["Ge", 0.497, 0.0029, 0.0867], ["Ge", 0.75, 0.25, 0.0862], ["Ge", 0.4938, 0.5069, 0.0836], ["Ge", 0.7391, 0.7607, 0.0849], ["Ge", 0.3709, 0.1278, 0.0438], ["Ge", 0.3724, 0.6374, 0.0341], ["Ge", 0.8683, 0.122, 0.0386], ["Ge", 0.869, 0.6286, 0.0472], ["Si", 0.1338, 0.39, 0.0373], ["Si", 0.1331, 0.8822, 0.0483], ["Si", 0.6258, 0.3799, 0.0456], ["Si", 0.6162, 0.8912, 0.0389], ["Si", 0.2471, 0.0012, 0.0029], ["Si", 0.2227, 0.543, 0.9898], ["Si", 0.7174, 0.0259, 0.9938], ["Si", 0.7637, 0.4885, 0.0067], ["Ge", 0.9784, 0.2793, 0.9995], ["Ge", 0.0187, 0.7409, 0.0099], ["Ge", 0.5183, 0.2386, 0.0033], ["Ge", 0.4635, 0.8108, 0.989], ["O", 0.1949, 0.9912, 0.8954], ["Si", 0.3779, 0.3885, 0.508], ["Ta", 0.3623, 0.9034, 0.7975], ["Ta", 0.8304, 0.8953, 0.5258], ["O", 0.273, 0.6644, 0.7554], ["O", 0.695, 0.9182, 0.7213], ["O", 0.6033, 0.8087, 0.8596], ["Ta", 0.0359, 0.8365, 0.6682], ["Si", 0.9631, 0.6679, 0.5851], ["O", 0.2615, 0.7286, 0.9169], ["O", 0.2142, 0.3452, 0.6231], ["O", 0.5875, 0.3709, 0.7232], ["O", 0.7005, 0.8525, 0.5627], ["O", 0.4845, 0.4411, 0.4789], ["Si", 0.7673, 0.5567, 0.92], ["Ta", 0.9903, 0.1007, 0.7205], ["Si", 0.6549, 0.1397, 0.5035], ["O", 0.2575, 0.2274, 0.918], ["O", 0.6232, 0.1304, 0.9807], ["Si", 0.4202, 0.1566, 0.5558], ["O", 0.757, 0.4898, 0.7679], ["O", 0.0412, 0.4879, 0.4851], ["Ta", 0.4383, 0.4092, 0.7625], ["O", 0.2931, 0.939, 0.6283], ["O", 0.2759, 0.1782, 0.5666], ["O", 0.003, 0.2571, 0.9444], ["O", 0.9628, 0.9538, 0.4876], ["O", 0.0677, 0.1809, 0.597], ["Ta", 0.234, 0.2975, 0.6801], ["Ta", 0.1859, 0.5778, 0.7959], ["O", 0.6898, 0.9603, 0.8016], ["Ta", 0.9514, 0.6492, 0.8549], ["O", 0.059, 0.9515, 0.7152], ["Si", 0.632, 0.7908, 0.6009], ["O", 0.5749, 0.2578, 0.9037], ["O", 0.0248, 0.7096, 0.6277], ["Si", 0.4826, 0.1767, 0.8162], ["O", 0.6421, 0.0325, 0.8793], ["O", 0.9767, 0.024, 0.9143], ["O", 0.7247, 0.0152, 0.5003], ["O", 0.4555, 0.0363, 0.8073], ["O", 0.0147, 0.9564, 0.6304], ["O", 0.6829, 0.5019, 0.6521], ["O", 0.15, 0.1654, 0.6992], ["Si", 0.4142, 0.6869, 0.7417], ["O", 0.4923, 0.1368, 0.6002], ["O", 0.3969, 0.2133, 0.8539], ["Ta", 0.9303, 0.1056, 0.6121], ["O", 0.8584, 0.3576, 0.4512], ["O", 0.1072, 0.6279, 0.9863], ["O", 0.7949, 0.3289, 0.7072], ["O", 0.8493, 0.5869, 0.5977], ["O", 0.3698, 0.0026, 0.5463], ["O", 0.3896, 0.741, 0.5325], ["Si", 0.6701, 0.2524, 0.711], ["O", 0.7083, 0.5596, 0.9663], ["Si", 0.7134, 0.541, 0.605], ["O", 0.8749, 0.0215, 0.567], ["O", 0.234, 0.6175, 0.8536], ["O", 0.6457, 0.1918, 0.4555], ["O", 0.3666, 0.447, 0.8834], ["O", 0.8993, 0.118, 0.6727], ["Si", 0.4906, 0.1403, 0.6507], ["O", 0.8727, 0.0357, 0.7573], ["O", 0.4671, 0.0114, 0.6734], ["O", 0.674, 0.5321, 0.8828], ["Si", 0.7312, 0.0145, 0.757], ["O", 0.3422, 0.9144, 0.9795], ["O", 0.6889, 0.6834, 0.7114], ["O", 0.8597, 0.3849, 0.998], ["O", 0.0751, 0.3864, 0.6882], ["O", 0.2892, 0.3132, 0.4772], ["O", 0.057, 0.5773, 0.5578], ["Ta", 0.8954, 0.8864, 0.9201], ["O", 0.4512, 0.6438, 0.8896], ["O", 0.6715, 0.1426, 0.7441], ["O", 0.2007, 0.7756, 0.5709], ["O", 0.8195, 0.8844, 0.8658], ["O", 0.3041, 0.5051, 0.526], ["O", 0.3845, 0.8549, 0.8626], ["Si", 0.0266, 0.4488, 0.5338], ["O", 0.2713, 0.5225, 0.9432], ["O", 0.7281, 0.2386, 0.5289], ["O", 0.3163, 0.9477, 0.7424], ["O", 0.196, 0.7118, 0.4766], ["Si", 0.6628, 0.1758, 0.8766], ["O", 0.7862, 0.7844, 0.4821], ["O", 0.8802, 0.5346, 0.7021], ["O", 0.8305, 0.2419, 0.6018], ["O", 0.9729, 0.8196, 0.9659], ["O", 0.3184, 0.3932, 0.7178], ["O", 0.1982, 0.8027, 0.6812], ["O", 0.033, 0.7936, 0.8822], ["O", 0.376, 0.2178, 0.6652], ["Si", 0.317, 0.5876, 0.8978], ["O", 0.44, 0.3171, 0.9644], ["Ta", 0.2023, 0.8352, 0.8777], ["Ta", 0.7079, 0.4895, 0.8248], ["Si", 0.1774, 0.2672, 0.5828], ["Si", 0.4893, 0.7818, 0.8893], ["O", 0.8092, 0.6337, 0.8262], ["Si", 0.7858, 0.3235, 0.5633], ["Ta", 0.9177, 0.3286, 0.8835], ["O", 0.2084, 0.8694, 0.8173], ["O", 0.9836, 0.2493, 0.7521], ["Ta", 0.7156, 0.516, 0.7102], ["O", 0.3076, 0.4571, 0.7962], ["O", 0.1561, 0.078, 0.9744], ["O", 0.692, 0.4254, 0.5761], ["O", 0.7696, 0.9529, 0.9539], ["O", 0.6212, 0.2026, 0.8281], ["O", 0.9294, 0.7753, 0.5539], ["O", 0.6201, 0.6261, 0.4519], ["Ta", 0.2483, 0.6648, 0.5296], ["O", 0.8987, 0.3936, 0.5429], ["O", 0.4285, 0.7614, 0.6982], ["Ta", 0.9663, 0.4042, 0.7291], ["O", 0.5197, 0.8192, 0.937], ["O", 0.0507, 0.6808, 0.8085], ["O", 0.3787, 0.8702, 0.4495], ["O", 0.0711, 0.4816, 0.7675], ["O", 0.6147, 0.1984, 0.6679], ["O", 0.0513, 0.2293, 0.8707], ["O", 0.4941, 0.8331, 0.6028], ["O", 0.8836, 0.8023, 0.6917], ["Ta", 0.3479, 0.8727, 0.5781], ["Ta", 0.3407, 0.8994, 0.6854], ["O", 0.6256, 0.6485, 0.5926], ["O", 0.5518, 0.4497, 0.8079], ["O", 0.4871, 0.5662, 0.7381], ["O", 0.694, 0.8241, 0.6451], ["O", 0.4575, 0.7757, 0.7793], ["O", 0.8526, 0.4395, 0.9213], ["O", 0.4328, 0.3065, 0.5436], ["O", 0.8499, 0.6735, 0.9094], ["Si", 0.6883, 0.9225, 0.8503], ["Ta", 0.1168, 0.137, 0.9177], ["O", 0.4445, 0.2437, 0.7739], ["Ta", 0.406, 0.3023, 0.9055], ["O", 0.0002, 0.4942, 0.8639], ["O", 0.8189, 0.3697, 0.8364], ["O", 0.5199, 0.1219, 0.518], ["Si", 0.7397, 0.808, 0.6928], ["O", 0.1261, 0.353, 0.5466], ["O", 0.1211, 0.1322, 0.4574], ["O", 0.8004, 0.205, 0.8883]]}, "structure_after_r2scan": {"lattice_angstrom": [[11.229, 0.0, 0.0], [0.0, 11.229, 0.0], [0.0, 0.0, 32.112]], "sites_fractional": [["Ge", 0.0237, 0.0145, 0.4427], ["Ge", 0.2256, 0.2329, 0.4371], ["Ge", 0.974, 0.4544, 0.4365], ["Ge", 0.2681, 0.7681, 0.4322], ["Ge", 0.4774, 0.9711, 0.4293], ["Ge", 0.7577, 0.2614, 0.4255], ["Ge", 0.5276, 0.5114, 0.4341], ["Ge", 0.7304, 0.7235, 0.4365], ["Ge", 0.3697, 0.1273, 0.3937], ["Ge", 0.3734, 0.6153, 0.3938], ["Ge", 0.8799, 0.1124, 0.3943], ["Ge", 0.8768, 0.6161, 0.396], ["Si", 0.1216, 0.3679, 0.3918], ["Si", 0.1265, 0.8825, 0.3942], ["Si", 0.6303, 0.3834, 0.3867], ["Si", 0.6336, 0.87, 0.393], ["Si", 0.2486, 0.9985, 0.3495], ["Si", 0.2456, 0.4956, 0.3503], ["Si", 0.7504, 0.9977, 0.3502], ["Si", 0.7549, 0.5043, 0.3476], ["Ge", 0.9983, 0.2444, 0.3491], ["Ge", 0.0014, 0.7506, 0.3522], ["Ge", 0.5005, 0.2516, 0.3497], ["Ge", 0.4985, 0.7485, 0.3504], ["Ge", 0.1264, 0.1236, 0.306], ["Ge", 0.3736, 0.3764, 0.306], ["Ge", 0.1264, 0.6236, 0.306], ["Ge", 0.3736, 0.8764, 0.306], ["Ge", 0.6264, 0.1236, 0.306], ["Ge", 0.8736, 0.3764, 0.306], ["Ge", 0.6264, 0.6236, 0.306], ["Ge", 0.8736, 0.8764, 0.306], ["Ge", 0.0014, 0.9986, 0.2613], ["Ge", 0.2486, 0.2514, 0.2613], ["Ge", 0.0014, 0.4986, 0.2613], ["Ge", 0.2486, 0.7514, 0.2613], ["Ge", 0.5014, 0.9986, 0.2613], ["Ge", 0.7486, 0.2514, 0.2613], ["Ge", 0.5014, 0.4986, 0.2613], ["Ge", 0.7486, 0.7514, 0.2613], ["Ge", 0.3736, 0.1236, 0.2176], ["Ge", 0.3736, 0.6236, 0.2176], ["Ge", 0.8736, 0.1236, 0.2176], ["Ge", 0.8736, 0.6236, 0.2176], ["Si", 0.1264, 0.3764, 0.2176], ["Si", 0.1264, 0.8764, 0.2176], ["Si", 0.6264, 0.3764, 0.2176], ["Si", 0.6264, 0.8764, 0.2176], ["Si", 0.2486, 0.9986, 0.1748], ["Si", 0.2486, 0.4986, 0.1748], ["Si", 0.7486, 0.9986, 0.1748], ["Si", 0.7486, 0.4986, 0.1748], ["Ge", 0.0014, 0.2514, 0.1748], ["Ge", 0.0014, 0.7514, 0.1748], ["Ge", 0.5014, 0.2514, 0.1748], ["Ge", 0.5014, 0.7514, 0.1748], ["Ge", 0.1264, 0.1236, 0.1311], ["Ge", 0.3736, 0.3764, 0.1311], ["Ge", 0.1264, 0.6236, 0.1311], ["Ge", 0.3736, 0.8764, 0.1311], ["Ge", 0.6264, 0.1236, 0.1311], ["Ge", 0.8736, 0.3764, 0.1311], ["Ge", 0.6264, 0.6236, 0.1311], ["Ge", 0.8736, 0.8764, 0.1311], ["Ge", 0.9965, 0.0017, 0.0866], ["Ge", 0.2468, 0.2572, 0.0854], ["Ge", 0.0039, 0.4982, 0.0863], ["Ge", 0.2563, 0.7471, 0.087], ["Ge", 0.4975, 0.0014, 0.0873], ["Ge", 0.7518, 0.2473, 0.0866], ["Ge", 0.495, 0.5053, 0.0842], ["Ge", 0.7399, 0.7584, 0.086], ["Ge", 0.3701, 0.1253, 0.0445], ["Ge", 0.373, 0.6327, 0.0342], ["Ge", 0.87, 0.1181, 0.0386], ["Ge", 0.8669, 0.6259, 0.0475], ["Si", 0.1346, 0.3855, 0.0382], ["Si", 0.1314, 0.8783, 0.0496], ["Si", 0.6252, 0.3756, 0.0465], ["Si", 0.6171, 0.8861, 0.0402], ["Si", 0.2467, 0.9953, 0.0053], ["Si", 0.2219, 0.5371, 0.9925], ["Si", 0.7184, 0.0197, 0.9962], ["Si", 0.7648, 0.4813, 0.0082], ["Ge", 0.9814, 0.2746, 0.0012], ["Ge", 0.0188, 0.7365, 0.0118], ["Ge", 0.5205, 0.2329, 0.0049], ["Ge", 0.4644, 0.8069, 0.9912], ["O", 0.1962, 0.9803, 0.8988], ["Si", 0.3901, 0.3756, 0.5082], ["Ta", 0.3646, 0.8896, 0.7981], ["Ta", 0.841, 0.8847, 0.5243], ["O", 0.2775, 0.6533, 0.7582], ["O", 0.7057, 0.9016, 0.7215], ["O", 0.605, 0.7972, 0.8613], ["Ta", 0.044, 0.8218, 0.6675], ["Si", 0.9725, 0.6555, 0.5842], ["O", 0.2608, 0.7189, 0.9183], ["O", 0.2237, 0.3319, 0.6222], ["O", 0.5917, 0.3558, 0.7242], ["O", 0.7095, 0.843, 0.5615], ["O", 0.494, 0.4319, 0.4792], ["Si", 0.7672, 0.5412, 0.9209], ["Ta", 0.9993, 0.0869, 0.7198], ["Si", 0.663, 0.127, 0.5028], ["O", 0.2652, 0.2122, 0.9194], ["O", 0.6244, 0.1238, 0.9834], ["Si", 0.431, 0.1424, 0.5552], ["O", 0.7305, 0.507, 0.7696], ["O", 0.0497, 0.4764, 0.4844], ["Ta", 0.4416, 0.3933, 0.7633], ["O", 0.3015, 0.9223, 0.6285], ["O", 0.287, 0.1689, 0.5654], ["O", 0.0077, 0.2507, 0.9461], ["O", 0.9733, 0.9451, 0.4877], ["O", 0.0796, 0.1657, 0.5974], ["Ta", 0.2441, 0.2832, 0.6789], ["Ta", 0.1913, 0.5634, 0.798], ["O", 0.6984, 0.9452, 0.8018], ["Ta", 0.9551, 0.638, 0.8577], ["O", 0.0669, 0.9382, 0.715], ["Si", 0.6443, 0.7813, 0.6001], ["O", 0.5812, 0.2438, 0.9035], ["O", 0.0351, 0.6959, 0.627], ["Si", 0.4846, 0.1625, 0.8158], ["O", 0.6482, 0.0191, 0.8796], ["O", 0.978, 0.018, 0.9162], ["O", 0.7362, 0.0044, 0.4983], ["O", 0.4584, 0.0207, 0.8095], ["O", 0.0198, 0.9431, 0.6307], ["O", 0.6968, 0.4842, 0.6516], ["O", 0.1596, 0.1525, 0.6984], ["Si", 0.4188, 0.6741, 0.7439], ["O", 0.5023, 0.1225, 0.6003], ["O", 0.4005, 0.2045, 0.8533], ["Ta", 0.9388, 0.0943, 0.6113], ["O", 0.8594, 0.3556, 0.453], ["O", 0.1083, 0.6241, 0.9889], ["O", 0.7999, 0.3177, 0.7112], ["O", 0.8599, 0.5743, 0.598], ["O", 0.3761, 0.9898, 0.5474], ["O", 0.4013, 0.7283, 0.5321], ["Si", 0.6759, 0.2382, 0.7121], ["O", 0.7085, 0.5477, 0.9673], ["Si", 0.724, 0.5283, 0.6047], ["O", 0.8838, 0.0113, 0.5664], ["O", 0.2389, 0.6019, 0.8559], ["O", 0.6501, 0.1862, 0.4563], ["O", 0.3709, 0.4376, 0.8867], ["O", 0.9079, 0.1081, 0.6725], ["Si", 0.5002, 0.1253, 0.6507], ["O", 0.8809, 0.024, 0.7572], ["O", 0.4753, 0.9973, 0.674], ["O", 0.6707, 0.5243, 0.8841], ["Si", 0.7399, 0.9992, 0.7569], ["O", 0.3426, 0.909, 0.9823], ["O", 0.6929, 0.6696, 0.7068], ["O", 0.8662, 0.3836, 0.9999], ["O", 0.0861, 0.3762, 0.6879], ["O", 0.2977, 0.3017, 0.4787], ["O", 0.0646, 0.5641, 0.5573], ["Ta", 0.8966, 0.8811, 0.9217], ["O", 0.4536, 0.6352, 0.8941], ["O", 0.6776, 0.1268, 0.7447], ["O", 0.2151, 0.7557, 0.5724], ["O", 0.8217, 0.8675, 0.8675], ["O", 0.3163, 0.4901, 0.5281], ["O", 0.3857, 0.8426, 0.8642], ["Si", 0.0339, 0.4369, 0.5327], ["O", 0.2709, 0.5145, 0.946], ["O", 0.7352, 0.2223, 0.5302], ["O", 0.323, 0.9326, 0.7429], ["O", 0.2042, 0.7032, 0.4779], ["Si", 0.6669, 0.1623, 0.8753], ["O", 0.7961, 0.7714, 0.4822], ["O", 0.8865, 0.521, 0.7081], ["O", 0.8428, 0.2338, 0.6018], ["O", 0.9727, 0.8131, 0.9672], ["O", 0.3236, 0.3786, 0.7179], ["O", 0.2059, 0.7884, 0.6826], ["O", 0.0346, 0.786, 0.8846], ["O", 0.387, 0.2042, 0.6654], ["Si", 0.3193, 0.5778, 0.9005], ["O", 0.4454, 0.3062, 0.9643], ["Ta", 0.204, 0.8269, 0.879], ["Ta", 0.7031, 0.48, 0.8264], ["Si", 0.186, 0.2545, 0.5817], ["Si", 0.4911, 0.7731, 0.8914], ["O", 0.8152, 0.6208, 0.8295], ["Si", 0.7946, 0.3117, 0.5626], ["Ta", 0.92, 0.3191, 0.8825], ["O", 0.2107, 0.8623, 0.8189], ["O", 0.9958, 0.2345, 0.7523], ["Ta", 0.7203, 0.5021, 0.7103], ["O", 0.3108, 0.441, 0.7974], ["O", 0.1551, 0.0732, 0.9772], ["O", 0.7007, 0.414, 0.5753], ["O", 0.7712, 0.9475, 0.9561], ["O", 0.6238, 0.1858, 0.8272], ["O", 0.9385, 0.7646, 0.5539], ["O", 0.6161, 0.6278, 0.4541], ["Ta", 0.2606, 0.65, 0.5295], ["O", 0.9055, 0.3827, 0.5417], ["O", 0.4347, 0.7468, 0.7003], ["Ta", 0.9797, 0.3887, 0.7294], ["O", 0.5194, 0.8159, 0.939], ["O", 0.058, 0.6669, 0.8115], ["O", 0.3803, 0.8683, 0.4519], ["O", 0.0758, 0.4666, 0.7698], ["O", 0.6238, 0.1838, 0.6686], ["O", 0.0558, 0.2197, 0.8723], ["O", 0.5058, 0.8217, 0.6037], ["O", 0.8938, 0.7856, 0.6923], ["Ta", 0.3593, 0.8577, 0.5781], ["Ta", 0.3486, 0.8842, 0.6856], ["O", 0.6373, 0.6381, 0.594], ["O", 0.5496, 0.4237, 0.8112], ["O", 0.4891, 0.5519, 0.7409], ["O", 0.7096, 0.8192, 0.6434], ["O", 0.463, 0.7611, 0.782], ["O", 0.8447, 0.4184, 0.9218], ["O", 0.4485, 0.2915, 0.5428], ["O", 0.8565, 0.6535, 0.9121], ["Si", 0.6924, 0.9083, 0.8506], ["Ta", 0.1202, 0.1296, 0.9195], ["O", 0.4459, 0.2259, 0.773], ["Ta", 0.4121, 0.2903, 0.9055], ["O", 0.002, 0.481, 0.867], ["O", 0.8194, 0.3643, 0.8349], ["O", 0.5289, 0.1023, 0.5176], ["Si", 0.7496, 0.7945, 0.6913], ["O", 0.1315, 0.3401, 0.5463], ["O", 0.1234, 0.1302, 0.4594], ["O", 0.8054, 0.1928, 0.8852]]}, "definitions": "The barrier for holes is the channel's valence edge less the insulator's, and that for electrons is the insulator's conduction edge less the channel's. By our own rule, the glass's valence edge passes over one filled level for every 20 anions, which in oxides usually puts it 0.2 to 0.7 eV under the highest, and with nitrogen can put it further. Its conduction edge passes over up to as many empty levels that are spread over fewer than ten atoms.", "run_times": ["r²SCAN and HSE06 on the channel's crystal in our DFT code (8 atoms): 227 s on 16 vCPUs (AMD EPYC).", "melt, quench and vibrations of the glass with PET-MAD, 6 runs (104 atoms): 1,718 to 2,191 s each on 4 vCPUs (AMD EPYC).", "r²SCAN relaxation of the glass in our DFT code, 6 runs (104 atoms): 182 to 539 s each on 16 vCPUs (AMD EPYC, Intel Xeon).", "levels of the glass in our DFT code, once with HSE06 and twice with dielectric-dependent PBE0, 6 runs (104 atoms): 229 to 577 s each on 16 vCPUs (AMD EPYC, Intel Xeon).", "melt and quench of the insulator on the channel with PET-MAD, 10 runs (234 atoms): 808 to 2,080 s each on 16 vCPUs (AMD EPYC).", "r²SCAN relaxation of the stack in our DFT code, 10 runs (234 atoms): 269 to 484 s each on 16 vCPUs (AMD EPYC, Intel Xeon)."]}